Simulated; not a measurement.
{"formula": "NaB15", "space_group": "Imma", "property": "the band gap in LAK, TASK, mTASK or HLE17, semilocal stand-ins for a hybrid", "method": {"name": "a meta-GGA made for gaps, starting from the crystal as relaxed in r²SCAN", "program": "VASP 6.6.1", "settings": {"functional": "HLE17"}, "run_in": "HLE17", "in_general": "Each meta-GGA is self-consistent on the ground state's structure and magnetic order, without spin–orbit coupling. Against measured gaps, our mean signed errors for s–p semiconductors and for insulators over 4.5 eV were: TASK +0.1 and −0.5 eV, mTASK +0.4 and +0.5, LAK −0.2 and −2.4, HLE17 −0.3 and −1.7, and r²SCAN −0.6 and −2.5. All were low for oxides with empty d shells, and TASK averaged −0.7 in oxides and fluorides. VASP gives the levels, and our own scripts find the band edges. Any check in GPAW calls Libxc through a wrapper of our own for LAK and HLE17, and makes some of its PAW files afresh.", "caveats": ["HLE17's authors scaled its exchange and correlation empirically, partly to match semiconductors' measured band gaps, and this crystal may have been among those used."]}, "values": {"band_gap_in_HLE17_in_eV": 0.47, "excess_of_the_least_direct_gap_over_the_band_gap_in_HLE17_in_eV": 0}, "structure": {"cell": {"a": 5.837, "b": 10.263, "c": 8.425}, "sites": [["Na", "4e", 0, 0.25, 0.162], ["B", "4e", 0, 0.25, 0.7556], ["B", "8h", 0, 0.1025, 0.6513], ["B", "8h", 0, 0.1453, 0.8964], ["B", "8h", 0, 0.1648, 0.4523], ["B", "16j", 0.1605, 0.047, 0.3344], ["B", "16j", 0.2473, 0.0815, 0.5357]], "relaxed_in": "r²SCAN", "starting_structure": "a calculated one from the Materials Project"}, "notes_on_the_results": {"notes": ["Band gap in HLE17, by VASP, on the structure that r²SCAN gave: 0.47 eV, direct, at the zone-boundary point k = (0, 1, 0). Here k is in the reciprocal axes of the conventional cell.", "Band gap in r²SCAN itself, by our DFT code in the ground state: none, as the valence and conduction bands overlap, by at least 0.03 eV. The valence bands' top is at a point near k = (0, 0.98, 0.11), and the conduction bands' bottom at a point near k = (0.07, 0.93, 0). The bands cross or nearly do, for instance at a point near k = (0, 0.97, 0.1)."]}, "run_times": {"this_calculation": ["VASP, HLE17 ground state and band-edge search (32 atoms, 96 k-points): 7.9 min on 16 vCPUs (AMD EPYC)."]}}